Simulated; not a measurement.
{"formula": "Cu3Sb", "space_group": "Fm-3m", "property": "relaxed structure and formation energy", "method": {"name": "r²SCAN", "program": "dft", "known_error": "On compounds other than oxides and halides in our tests, it missed measured formation enthalpies by 0.06 eV per atom and volumes by 1.6% on average. Its competing phases and elements may have used one too. Put on one zero, their energies agreed within 0.13 meV per atom in nine of ten, but about one magnetic run in fifty ended in another state."}, "notes": ["A learned potential took the relaxation's first steps, and DFT finished it. No distortion of lower symmetry was looked for, except any that an order of spins or orbitals brings, so the crystal may be unstable against one.", "The values with spin–orbit coupling rest on a further run, with no atom moved. All the others leave it out.", "The hull is built from a list of measured and predicted phases of these elements, in the same method. Most of those were relaxed by a learned potential and then loosely by DFT, which in a few left the potential's cell as it was.", "In our tests the cohesive energies of 22 transition metals missed by 0.4 eV per atom on average, and a compound carries its elements' errors in proportion.", "The states at the Fermi level are averaged over about 0.1 eV.", "A label such as Cu1 counts that element's sites, in the structure's order.", "The formation energy is relative to fcc Cu and rhombohedral Sb.", "A real form can lie above another if it is made at high pressure or temperature. DFT can also misrank two forms, as r²SCAN puts rutile above anatase, and hcp Co above bcc."], "caution": "Some of these results are doubtful; see the notes after them.", "values": {"formation_energy_eV_per_atom": 0.21, "energy_above_hull_meV_per_atom": 210, "cohesive_energy_eV_per_atom": 3.35, "band_gap_eV": 0.0, "states_at_fermi_level_per_eV_per_atom": 0.26, "unenhanced_sommerfeld_coefficient_mJ_per_K2_per_mol_of_atoms": 0.61, "density_g_per_cm3": 8.84, "volume_Å3_per_atom": 14.68, "magnetic_order": "none", "formation_energy_with_spin_orbit_eV_per_atom": 0.213, "band_gap_with_spin_orbit_eV": 0.0, "states_at_fermi_level_with_spin_orbit_per_eV_per_atom": 0.25, "dimensions_of_bonding": 3, "is_polar": false, "nearest_neighbours_Å": {"Cu–Cu": 2.67, "Cu–Sb": 2.67}, "neighbours": {"Cu1": "8 Cu at 2.67 Å and 6 Sb at 3.08 Å", "Cu2": "10 Cu (4 at 2.67 and 6 at 3.08 Å) and 4 Sb at 2.67 Å", "Sb": "14 Cu (8 at 2.67 and 6 at 3.08 Å)"}, "lowest_mixture_of_other_formulas": [{"formula": "Cu", "share_of_atoms": 0.75}, {"formula": "Sb", "share_of_atoms": 0.25}], "energy_above_that_mixture_meV_per_atom": 210}, "measured": ["Measured on SbCu3 (phase not stated): formation enthalpy -2.5 kcal/mol (298 K).", "Measured on SbCu3 (phase not stated): formation enthalpy -2.5 kcal/mol, or -0.0271 eV/atom (298 K)."], "structure": {"cell": {"a": 6.169}, "sites": [["Cu", "4a", 0, 0, 0], ["Cu", "8c", 0.25, 0.25, 0.25], ["Sb", "4b", 0.5, 0.5, 0.5]], "relaxed_in": "r²SCAN", "before_relaxation": {"source": "a calculated one from the Materials Project", "space_group": "Fm-3m", "cell": {"a": 6.226}, "sites": [["Cu", "4a", 0, 0, 0], ["Cu", "8c", 0.25, 0.25, 0.25], ["Sb", "4b", 0.5, 0.5, 0.5]]}}, "notes_on_the_results": {"notes": ["In a separate calculation of its elastic constants at 0 K, a strain lowered the structure's energy, so it came out mechanically unstable. These values are for it undistorted.", "Another structure of this formula, one built by analogy with a form of Cu₃As, in space group I-43d, lies 119 meV per atom below the crystal. That structure has a formation energy of 0.090 eV per atom and 15.5 Å³ per atom, and is listed with 32 atoms in its primitive cell. On its own mesh of k-points, that structure's gap is zero in r²SCAN.", "The relaxed crystal is itself among the listed phases, one from the Materials Project, and the Materials Project or the COD lists a sample in its space group.", "No lower state came from starting with parallel spins.", "Its electrons could fill whole bands, but these overlap the next by at least 1.04 eV."]}, "run_times": {"relaxation_and_ground_state": ["r²SCAN single point, 4 runs (4 atoms): from 4 s (6×6×6 k-mesh, spin-polarised) to 6 s (8×8×8 k-mesh, light settings) on 4 vCPUs (Intel Xeon), summing to 21 s.", "r²SCAN relaxation, 2 runs (4 atoms, 5 steps): 9 s (9×9×9 k-mesh) and 15 s (15×15×15 k-mesh) on 4 vCPUs (Intel Xeon).", "r²SCAN single point with band energies (4 atoms, 9×9×9 k-mesh, bands at 132 k-points): 8 s on 4 vCPUs (Intel Xeon).", "r²SCAN single point with density of states (4 atoms, 13×13×13 k-mesh): 9 s on 4 vCPUs (Intel Xeon).", "r²SCAN+SOC single point with density of states (4 atoms, 13×13×13 k-mesh): 16 s on 4 vCPUs (Intel Xeon Platinum 8488C).", "Together these used 5.2 vCPU-minutes."]}}